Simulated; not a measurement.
{"formula": "YBiO3", "space_group": "R3c", "property": "Pockels effect", "method": {"name": "r²SCAN perturbation theory for χ⁽²⁾, the Raman tensors, the Born charges and the vibrations at Γ, in a clamped cell at 0 K and at low optical frequency", "program": "The DFT code, with our own scripts for combining those by Veithen, Gonze and Ghosez's formula", "known_error": "In our tests on ten bulk crystals with gaps over 1.5 eV in r²SCAN, a main entry was typically 16% from the measured one and 0.6 to 1.3 times it, but three or four times off against films of AlN and GaN, and other entries were rougher."}, "notes": ["r is in Voigt's notation, with x along a and z along c. Symmetry gives the entries that aren't listed, and all change sign in the inverted crystal.", "Each largest value is over all polarisations of the light and directions of the field. The field's sense, which isn't given, is the one that makes r positive, and its parts' signs follow that.", "A field E changes the refractive index n by −n³rE/2.", "Where a cation has a lone pair, as Pb, Bi and Sn can, r²SCAN can greatly overstate the polar distortion, as it did in PbTiO₃ and Sn₂P₂S₆.", "The tests that give the known error had no compound of Bi.", "The values leave out spin–orbit coupling.", "The remaining notes are on the crystal's structure and ground state.", "With spin–orbit coupling a gap in r²SCAN is usually too narrow, so it needn't be nearer the real one than the gap without."], "caution": "The crystal's structure or ground state is in some doubt; see the notes after the results.", "values": {"largest_r_pm_per_V": 18.7, "largest_n3r_pm_per_V": 201, "largest_n3r_over_the_permittivity_along_the_field_pm_per_V": 8.67, "of_the_largest_r": {"light_polarised": "at θ = 52° from z and φ = −30° from x", "field": "at θ = 50° from z and φ = −30° from x", "electrons_part_pm_per_V": 2.09, "ions_part_pm_per_V": 16.6, "clamped_permittivity_along_the_field": 23.7, "vibrations_that_give_most": [{"frequency_cm-1": 156, "part_pm_per_V": 3.98, "kinetic_energy": "36% on Y, 36% on O and 28% on Bi"}, {"frequency_cm-1": 77, "part_pm_per_V": 3.96, "kinetic_energy": "86% on Bi"}, {"frequency_cm-1": 139, "part_pm_per_V": 2.71, "kinetic_energy": "41% on Y, 41% on Bi and 18% on O"}]}, "of_the_largest_n3r_over_the_permittivity": {"light_polarised": "at θ = 53° from z and φ = −30° from x", "field": "at θ = 38° from z and φ = −30° from x", "refractive_index": 2.206, "r_pm_per_V": 18.3, "electrons_part_pm_per_V": 2.01, "ions_part_pm_per_V": 16.3, "clamped_permittivity_along_the_field": 22.7, "vibrations_that_give_most": [{"frequency_cm-1": 156, "part_pm_per_V": 4.88, "kinetic_energy": "36% on Y, 36% on O and 28% on Bi"}, {"frequency_cm-1": 77, "part_pm_per_V": 3.18, "kinetic_energy": "86% on Bi"}]}, "r_pm_per_V": {"r33": -12.7, "r13": -11.7, "r51": -10.8, "r22": -6.2}, "electrons_parts_pm_per_V": {"r33": -1.1, "r13": -1.31, "r51": -1.35, "r22": -0.62}, "ions_parts_pm_per_V": {"r33": -11.6, "r13": -10.4, "r51": -9.41, "r22": -5.58}, "refractive_indices_for_light_polarised": {"across c": 2.219, "along c": 2.184}}, "structure": {"cell": {"a": 6.055, "c": 15.025}, "sites": [["Y", "6a", 0, 0, 0], ["Bi", "6a", 0, 0, 0.2119], ["O", "18b", 0.0464, 0.2907, 0.1118]], "relaxed_in": "r²SCAN", "starting_structure": "a calculated one from the Materials Project"}, "ground_state": {"method": "r²SCAN", "program": "dft", "energy_above_hull_meV_per_atom": 65, "magnetic_order": "none"}, "notes_on_the_results": {"notes": ["The electrons' response keeps r²SCAN's own gap, which is about 3.9 eV on its k-mesh, though a mesh can miss the band edges. The cell is clamped, as above its acoustic resonances, so the part that a piezoelectric strain adds is left out.", "The product n³r is largest for about the same light and field as r.", "The remaining notes are on the crystal's structure and ground state.", "Another structure of this formula, one built by analogy in space group C2/c, lies 14 meV per atom below the crystal.", "Without spin–orbit coupling, a wide gap in r²SCAN of an oxide of Bi is typically within about 10% of the measured edge of absorption."]}, "run_times": {"this_property": ["r²SCAN DFPT Raman tensors and χ⁽²⁾ with their ground state (10 atoms, 3×3×3 k-mesh, 4×4×4 k-mesh for the density and further k-points of its own for the field's response): 23 s on 16 vCPUs (AMD EPYC).", "r²SCAN DFPT Γ-point phonons, permittivity and Born charges with their ground state (10 atoms, 4×4×4 k-mesh, further k-points of its own for the field's response): 20 s on 16 vCPUs (AMD EPYC).", "Together these used 11 vCPU-minutes."]}}